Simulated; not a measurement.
{"material": "Zn0.67Mg0.33O with Be on 16.7% of the cation sites, stress-free", "series": ["Zn0.67Mg0.33O with n Be on cation sites, in a cell of 48 formula units, stress-free: the number n changes", "Zn0.67Mg0.33O with 8 X on cation sites, in a cell of 48 formula units, stress-free: the element X changes"], "method": "Plane-wave PAW DFT in our DFT code, with static nuclei, in a neutral periodic cell of 48 formula units, Zn24Mg16Be8O48. Structures were searched with the learned potential PET-MAD, which also proposed the steps, and relaxed on r²SCAN+rVV10's forces at the k-point (¼, ¼, ¼). Values in r²SCAN, PBEsol and LDA are each relaxed again in that functional, on its own lattice, and HSE06's are single points on the r²SCAN+rVV10 structures. Energies, gaps and charges are taken on four k-points that include Γ, after a search for lower electronic states, which also tries spin in the main method, and in the others if the gap is narrow. A gap is between the last filled and the first empty level there, a defect's included. The smooth cutoff is centred at 570 eV, or 510 eV in HSE06. The cell's size and c/a are free, and it keeps its hexagonal or cubic shape. The cations are in one fixed quasi-random arrangement. Coordinations are Hoppe's effective ones, with their weighted bond lengths. The layered structure is the wurtzite's own cell, relaxed with each column's mean buckling held at zero, so it needn't be a minimum. Rock salt and zinc blende have a quasi-random arrangement of their own. Two cells' levels are lined up by the mean electrostatic potential at their O atoms. There is no vibrational, surface or interface energy.", "known_errors": ["The checks against measurements give mean differences, for r²SCAN+rVV10 unless another method is named. Our marks were set beforehand. A value's is in brackets, and changes between compositions or stresses have to be within 50% of their size, with 80% going the right way.", "The lattice constant a, against AlScN and GaScN films: 0.8% off on 13 values (mark 1%); the changes are 31% off; 9 of 9 go the right way. This met our marks.", "The ratio c/a, against AlScN, AlBN, GaScN and ZnMgO films: 0.9% off on 20 values (mark 1.5%); the changes are 33% off; 12 of 12 go the right way. This met our marks.", "The HSE06 gap, against AlScN, AlBN, AlYN and ZnMgO films: 12% off on 13 values (mark 10%); the changes are 39% off; 7 of 8 go the right way. This missed our marks.", "The dopant's share past which rock salt is lower than wurtzite, against where it first appears in films: 33% off on 4 values (mark 25%). This missed our marks. It's 49% against 35 to 40% in AlScN, 37% against 58% in ZnMgO, and 19% against 30% in AlCrN.", "Other dopants weren't checked, nor the effects of vacancies or strain.", "VASP's r²SCAN+rVV10 differs by 1% on 7 energies (of 339 meV per formula unit on average).", "In undoped crystals, on 33 energies (of 350 meV per formula unit on average), the differences from the RPA are 3% for r²SCAN+rVV10, 5% for r²SCAN, 9% for PBEsol, 6% for LDA and 4% for HSE06.", "A doped cell's stress-free phases are searched twice, the second time harder. So a lower form may remain.", "Another quasi-random arrangement of the dopants changed 36 energies between phases by 5% on average, and 27 meV per formula unit at most."], "energy_over_the_wurtzite_phase_meV_per_formula_unit": {"layered hexagonal (held flat)": {"r²SCAN+rVV10": 98.9, "r²SCAN": 104.7, "PBEsol": 104.7, "LDA": 105.9, "HSE06": 112.0, "methods_agree_on_the_sign": "yes"}, "rock salt": {"r²SCAN+rVV10": 113.9, "r²SCAN": 144.8, "PBEsol": 149.2, "LDA": 139.7, "HSE06": 175.0, "methods_agree_on_the_sign": "yes"}, "zinc blende": {"r²SCAN+rVV10": 26.5, "r²SCAN": 26.8, "PBEsol": 22.2, "LDA": 21.3, "HSE06": 30.3, "methods_agree_on_the_sign": "yes"}}, "lowest_of_these": {"r²SCAN+rVV10": "wurtzite", "r²SCAN": "wurtzite", "PBEsol": "wurtzite", "LDA": "wurtzite", "HSE06": "wurtzite"}, "changes": {"from": "ZnO with Mg on 33.3% of the cation sites, stress-free", "the layered hexagonal (held flat) phase's energy over the wurtzite phase's, in meV per formula unit": {"r²SCAN+rVV10": 56.7, "r²SCAN": 51.0, "PBEsol": 49.4, "LDA": 56.0, "HSE06": 44.6, "methods_agree_on_the_sign": "yes"}, "the rock salt phase's energy over the wurtzite phase's, in meV per formula unit": {"r²SCAN+rVV10": 98.4, "r²SCAN": 79.8, "PBEsol": 76.3, "LDA": 88.9, "HSE06": 58.4, "methods_agree_on_the_sign": "yes"}, "the zinc blende phase's energy over the wurtzite phase's, in meV per formula unit": {"r²SCAN+rVV10": -1.9, "r²SCAN": -2.0, "PBEsol": -2.4, "LDA": -2.5, "HSE06": -3.3, "methods_agree_on_the_sign": "too close to tell"}, "the wurtzite phase's gap, in eV": {"r²SCAN+rVV10": 0.54, "r²SCAN": 0.53, "PBEsol": 0.51, "LDA": 0.53, "HSE06": 0.51, "methods_agree_on_the_sign": "yes"}, "the wurtzite phase's last filled and first empty levels, in eV": {"HSE06": [-0.11, 0.41]}}, "phases": {"wurtzite": {"search": "PET-MAD relaxed 51 starts, of which 51 kept this phase, and r²SCAN+rVV10 refined 2.", "r²SCAN+rVV10": {"a_A": 3.149, "c_A": 5.006, "c_over_a": 1.59, "mean_u": 0.3838, "least_and_most_buckling_of_a_column_A": [0.49, 0.72], "volume_per_cation_site_A3": 21.5, "by_element": {"Zn": {"coordination": 4.0, "bond_A": 1.966, "bader_charge_e": 1.27}, "Mg": {"coordination": 4.0, "bond_A": 1.951, "bader_charge_e": 1.73}, "Be": {"coordination": 3.9, "bond_A": 1.7, "bader_charge_e": 1.76}, "O": {"coordination": 3.6, "bond_A": 1.886, "bader_charge_e": -1.51}}}, "r²SCAN": {"a_A": 3.157, "c_A": 5.021}, "PBEsol": {"a_A": 3.155, "c_A": 5.026}, "LDA": {"a_A": 3.117, "c_A": 4.969}, "gap_eV": {"r²SCAN+rVV10": 2.57, "r²SCAN": 2.6, "PBEsol": 1.99, "LDA": 2.12, "HSE06": 3.85}}, "layered hexagonal (held flat)": {"r²SCAN+rVV10": {"a_A": 3.3, "c_A": 4.434, "c_over_a": 1.344, "mean_u": 0.5, "least_and_most_buckling_of_a_column_A": [0.0, 0.0], "volume_per_cation_site_A3": 20.9, "by_element": {"Zn": {"coordination": 4.3, "bond_A": 2.006, "bader_charge_e": 1.29}, "Mg": {"coordination": 4.5, "bond_A": 2.006, "bader_charge_e": 1.74}, "Be": {"coordination": 2.9, "bond_A": 1.636, "bader_charge_e": 1.77}, "O": {"coordination": 3.4, "bond_A": 1.883, "bader_charge_e": -1.52}}}, "r²SCAN": {"a_A": 3.303, "c_A": 4.467}, "PBEsol": {"a_A": 3.307, "c_A": 4.452}, "LDA": {"a_A": 3.274, "c_A": 4.376}, "gap_eV": {"r²SCAN+rVV10": 2.43, "r²SCAN": 2.46, "PBEsol": 1.87, "LDA": 2.0, "HSE06": 3.65}, "last_filled_and_first_empty_levels'_shifts_from_the_wurtzite_phase_eV": {"HSE06": [0.25, 0.05]}}, "rock salt": {"search": "PET-MAD relaxed 75 starts, of which 75 kept this phase, and r²SCAN+rVV10 refined 7.", "r²SCAN+rVV10": {"a_A": 4.208, "volume_per_cation_site_A3": 18.63, "by_element": {"Zn": {"coordination": 5.6, "bond_A": 2.107, "bader_charge_e": 1.32}, "Mg": {"coordination": 5.8, "bond_A": 2.09, "bader_charge_e": 1.75}, "Be": {"coordination": 3.0, "bond_A": 1.597, "bader_charge_e": 1.76}, "O": {"coordination": 3.8, "bond_A": 1.901, "bader_charge_e": -1.54}}}, "r²SCAN": {"a_A": 4.223}, "PBEsol": {"a_A": 4.22}, "LDA": {"a_A": 4.165}, "gap_eV": {"r²SCAN+rVV10": 2.55, "r²SCAN": 2.55, "PBEsol": 1.85, "LDA": 2.08, "HSE06": 3.74}, "last_filled_and_first_empty_levels'_shifts_from_the_wurtzite_phase_eV": {"HSE06": [0.62, 0.51]}}, "zinc blende": {"search": "PET-MAD relaxed 51 starts, of which 51 kept this phase, and r²SCAN+rVV10 refined 2.", "r²SCAN+rVV10": {"a_A": 4.415, "volume_per_cation_site_A3": 21.51, "by_element": {"Zn": {"coordination": 4.0, "bond_A": 1.962, "bader_charge_e": 1.26}, "Mg": {"coordination": 4.0, "bond_A": 1.955, "bader_charge_e": 1.73}, "Be": {"coordination": 3.9, "bond_A": 1.697, "bader_charge_e": 1.76}, "O": {"coordination": 3.6, "bond_A": 1.885, "bader_charge_e": -1.5}}}, "r²SCAN": {"a_A": 4.426}, "PBEsol": {"a_A": 4.426}, "LDA": {"a_A": 4.373}, "gap_eV": {"r²SCAN+rVV10": 2.42, "r²SCAN": 2.45, "PBEsol": 1.85, "LDA": 1.98, "HSE06": 3.69}, "last_filled_and_first_empty_levels'_shifts_from_the_wurtzite_phase_eV": {"HSE06": [0.02, -0.14]}}}, "r²SCAN+rVV10_structure_of_the_wurtzite_phase": {"cell_A": [[9.448, 0.0, 0.0], [0.0, 10.909, 0.0], [0.0, 0.0, 10.013]], "fractional_positions": {"Zn": "0.9918 0.0021 0.9985; 0.1686 0.2511 0.9941; 0.0015 0.1715 0.2604; 0.9926 0.0027 0.5006; 0.9985 0.1835 0.7416; 0.1622 0.9147 0.2492; 0.9942 0.4990 0.5082; 0.9918 0.6594 0.7410; 0.1624 0.9155 0.7544; 0.3280 0.1737 0.2618; 0.5110 0.4222 0.2436; 0.5073 0.2466 0.4968; 0.3358 0.4953 0.9941; 0.5090 0.7401 0.9923; 0.5056 0.9161 0.2592; 0.5094 0.7498 0.5069; 0.5054 0.9069 0.7449; 0.8283 0.2596 0.9926; 0.6748 0.1598 0.2562; 0.8336 0.2525 0.5068; 0.6702 0.1661 0.7448; 0.8361 0.9042 0.2660; 0.6768 0.5087 0.5094; 0.8306 0.9048 0.7374", "Mg": "0.1598 0.4219 0.2541; 0.9986 0.4998 0.9880; 0.1590 0.7482 0.0112; 0.1536 0.7483 0.4890; 0.3367 0.0023 0.0002; 0.5053 0.2562 0.0012; 0.3338 0.0055 0.5007; 0.3292 0.1747 0.7407; 0.5088 0.4258 0.7499; 0.3325 0.6664 0.2514; 0.3296 0.4911 0.5048; 0.3284 0.6624 0.7503; 0.6707 0.9963 0.9983; 0.8330 0.4261 0.2391; 0.8329 0.7410 0.9961; 0.6754 0.6663 0.2467", "Be": "0.1636 0.2613 0.5102; 0.1637 0.4145 0.7479; 0.9923 0.6662 0.2532; 0.6689 0.9918 0.5082; 0.8315 0.4247 0.7584; 0.6684 0.5028 0.9868; 0.8235 0.7450 0.5025; 0.6753 0.6557 0.7504", "O": "0.9930 0.0031 0.1976; 0.1644 0.2565 0.1876; 0.0192 0.1801 0.4585; 0.1608 0.4026 0.4474; 0.9955 0.0077 0.6959; 0.1656 0.2737 0.6783; 0.9964 0.1707 0.9371; 0.1662 0.4157 0.9156; 0.0007 0.5214 0.1910; 0.1453 0.7372 0.2110; 0.9726 0.6720 0.4330; 0.1650 0.9197 0.4441; 0.9969 0.4801 0.7071; 0.1616 0.7481 0.6842; 0.0015 0.6669 0.9333; 0.1658 0.9165 0.9516; 0.3351 0.0022 0.1989; 0.5043 0.2479 0.1981; 0.3122 0.1826 0.4602; 0.5089 0.4206 0.4430; 0.3346 0.9994 0.6950; 0.5029 0.2572 0.6916; 0.3392 0.1704 0.9364; 0.5221 0.4278 0.9448; 0.3322 0.4978 0.1922; 0.5033 0.7482 0.1920; 0.3342 0.6644 0.4481; 0.5181 0.9268 0.4564; 0.3141 0.4889 0.7002; 0.5216 0.7250 0.7037; 0.3278 0.6681 0.9458; 0.5024 0.9123 0.9402; 0.6750 0.9926 0.1909; 0.8348 0.2553 0.1902; 0.6755 0.1402 0.4536; 0.8301 0.4159 0.4314; 0.6673 0.9989 0.6718; 0.8265 0.2808 0.7023; 0.6660 0.1632 0.9401; 0.8159 0.4300 0.9276; 0.6712 0.5068 0.1569; 0.8542 0.7388 0.1918; 0.6848 0.6767 0.4401; 0.8157 0.9029 0.4634; 0.6911 0.5095 0.7031; 0.8137 0.7331 0.6734; 0.6728 0.6474 0.9219; 0.8312 0.9076 0.9334"}}, "run_times": ["one phase's search with PET-MAD, and its r²SCAN+rVV10 relaxations in our DFT code, 6 runs (96 atoms): 97 to 1,542 s each on 8 vCPUs (AMD EPYC, Intel Xeon).", "one route's r²SCAN+rVV10 relaxations and elastic bands in our DFT code, with starts and steps from PET-MAD (96 atoms): 1,222 s on 8 vCPUs (Intel Xeon).", "r²SCAN+rVV10 single points in our DFT code, with a search for lower electronic states and Bader charges (96 atoms): 870 s on 8 vCPUs (Intel Xeon).", "the phases, bands and saddle relaxed again in r²SCAN, in our DFT code, with steps from PET-MAD (96 atoms): 417 s on 8 vCPUs (AMD EPYC).", "r²SCAN single points in our DFT code, with a search for lower electronic states (96 atoms): 128 s on 8 vCPUs (Intel Xeon).", "the phases, bands and saddle relaxed again in PBEsol, in our DFT code, with steps from PET-MAD (96 atoms): 451 s on 8 vCPUs (Intel Xeon).", "PBEsol single points in our DFT code, with a search for lower electronic states (96 atoms): 130 s on 8 vCPUs (Intel Xeon).", "the phases, bands and saddle relaxed again in LDA, in our DFT code, with steps from PET-MAD (96 atoms): 534 s on 8 vCPUs (AMD EPYC).", "LDA single points in our DFT code, with a search for lower electronic states (96 atoms): 133 s on 8 vCPUs (Intel Xeon).", "HSE06 single points in our DFT code, with a search for lower electronic states (96 atoms): 38 s on one H100."]}